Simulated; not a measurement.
{"formula": "K2CuGa3Se6", "space_group": "C2/c", "property": "relaxed structure and ground state", "method": {"name": "r²SCAN-L", "program": "VASP 6.6.1", "in_general": "The crystal is relaxed with density functional theory in VASP, a plane-wave PAW code, using r²SCAN-L, a meta-GGA functional that takes the density's Laplacian in place of the orbitals' kinetic energy, with spin. DFT starts from a learned potential's guess (PET-MAD or PET-OMat) where that lies near the starting structure, and from the starting structure too where the guess goes far. A few collinear magnetic orders are tried wherever a moment survives, and the relaxation keeps the starting symmetry unless such an order lowers it. All this is at 0 K, for perfectly ordered crystals, without zero-point energy, spin–orbit coupling, a Hubbard U or long-range dispersion forces. VASP gives the energies, forces and stresses, and our own optimiser moves the atoms and the cell, with the stress corrected for the finite cutoff. With moments it converges badly in VASP at these settings. In our tests on 16 small magnets a tenth of its runs failed, and only four crystals had a result after four or more hours on 16 CPUs. Four elements that it doesn't take here converged in it to energies that seem too low by over 0.1 eV per atom, and a compound could do the same.", "caveats": ["In our tests this functional took one or more elements, which it isn't run on, to energies that seem too low by over 0.1 eV per atom. A compound could do the same."]}, "structure": {"cell": {"a": 11.079, "b": 11.111, "c": 20.754, "beta": 97.62}, "sites": [["K", "8f", 0.0878, 0.1945, 0.0809], ["K", "8f", 0.1718, 0.4324, 0.4189], ["Cu", "8f", 0.25, 0.3132, 0.2499], ["Ga", "4e", 0, 0.0575, 0.25], ["Ga", "4e", 0, 0.5686, 0.25], ["Ga", "8f", 0.0319, 0.1869, 0.8814], ["Ga", "8f", 0.2183, 0.4368, 0.6193], ["Se", "8f", 0.0893, 0.2985, 0.5488], ["Se", "8f", 0.1005, 0.4347, 0.1811], ["Se", "8f", 0.1145, 0.0562, 0.6798], ["Se", "8f", 0.1342, 0.192, 0.3186], ["Se", "8f", 0.1489, 0.3173, 0.8203], ["Se", "8f", 0.1883, 0.0749, 0.9513]], "relaxed_in": "r²SCAN-L", "starting_structure": "a measured one from the Crystallography Open Database", "before_relaxation": {"space_group": "C2/c", "cell": {"a": 11.031, "b": 11.05, "c": 20.808, "beta": 97.71}, "sites": [["K", "8f", 0.0847, 0.1906, 0.0797], ["K", "8f", 0.1667, 0.4371, 0.4196], ["Cu", "8f", 0.2499, 0.3129, 0.2504], ["Ga", "4e", 0, 0.0569, 0.25], ["Ga", "4e", 0, 0.5678, 0.25], ["Ga", "8f", 0.0323, 0.1871, 0.8809], ["Ga", "8f", 0.2174, 0.4381, 0.6202], ["Se", "8f", 0.0854, 0.302, 0.5499], ["Se", "8f", 0.101, 0.4343, 0.1808], ["Se", "8f", 0.1129, 0.0582, 0.6795], ["Se", "8f", 0.1355, 0.1903, 0.3184], ["Se", "8f", 0.1479, 0.3168, 0.8204], ["Se", "8f", 0.1862, 0.0725, 0.9505]]}}, "values": {"volume_Å3_per_atom": 26.38, "density_g_per_cm3": 4.33, "formation_energy_eV_per_atom": -0.901, "band_gap_eV": 1.41, "least_direct_gap_eV": 1.41, "magnetic_order": "none"}, "measured": ["Measured at an unlisted temperature: a = 11.031 Å, b = 11.050 Å, c = 20.808 Å and β = 97.71° (Ma et al., Inorganic Chemistry, 2003; COD 4313156). The relaxed volume is 0.8% larger. In the measured cell, the relaxed fractional coordinates put every atom within 0.08 Å of its measured place."], "notes_on_the_results": {"notes": ["Relaxed K₂CuGa₃Se₆: space group C2/c, 48 atoms in the primitive cell, 26.38 Å³ per atom, 4.33 g/cm³", "Neighbours: K1 and K2 have 7 Se at 3.31 to 3.69 Å [1 more Se at 4.27 Å]. Cu has 4 Se (2 at 2.43 and 2 at 2.44 Å) [CuSe₄ tetrahedron, angles 106 to 115°]. Ga1, Ga2, Ga3 and Ga4 have 4 Se at 2.41 to 2.45 Å [GaSe₄ tetrahedron, angles 103 to 117°]. Se1 and Se6 have 2 Ga at 2.44 to 2.45 Å (107° apart) and 3 K at 3.31 to 3.69 Å. Se2, Se3, Se4 and Se5 have 2 Ga at 2.41 to 2.43 Å, 1 Cu at 2.43 to 2.44 Å and 2 K at 3.33 to 3.45 Å. The shortest Ga–Ga distance is 3.83 Å, Cu–Ga 3.86 Å, K–K 3.91 Å and K–Cu 3.95 Å.", "Formation energy: −0.901 eV per atom, from bcc K (space group Im-3m), fcc Cu (space group Fm-3m), α-Ga (space group Cmce) and trigonal Se (space group P3_121).", "Magnetism: no moments survive from a start with parallel spins.", "Band gap (r²SCAN-L): 1.41 eV, direct, at Γ."]}, "run_times": {"this_calculation": ["The learned potential PET-MAD, first guess at the structure, which DFT may not use (48 atoms): 14 s on 4 vCPUs (AMD EPYC).", "VASP, r²SCAN-L single point, 2 runs (48 atoms): 26 min (18 k-points) and 45 min (9 k-points, spin-polarised, light settings) on 16 vCPUs.", "The learned potential PET-OMat, finite-difference Hessian to precondition DFT's relaxation (48 atoms): 13 s on 4 vCPUs (AMD EPYC).", "VASP, r²SCAN-L relaxation (48 atoms, 9 k-points, 5 steps): 46 min on 32 vCPUs (AMD EPYC).", "VASP, r²SCAN-L single point with band energies (48 atoms, 9 k-points, bands at 53 k-points): 37 min on 32 vCPUs (AMD EPYC).", "Together these used 63 vCPU-hours."]}}